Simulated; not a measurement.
{"film": "amorphous Si₄O₅N₂", "gas": "CO", "method": "Plane-wave PAW DFT in VASP 6.6.1, at Γ, in fixed periodic cells with one neutral molecule or atom of the gas. The learned potential PET-MAD-S 1.6, with D3, proposed the sites and paths, and chose the optimiser's steps. Any structure here was then relaxed on r²SCAN+rVV10's own forces, with a cutoff of 400 eV and VASP's standard PAW datasets for most non-metals. Those settings also gave the vibrations, and leave multiple bonds such as N₂'s about 1% too long. Energies are single points at those structures, with more accurate datasets and a cutoff of 600 eV, in r²SCAN+rVV10, rev-vdW-DF2, PBE0-D3(BJ) and r²SCAN. The last lacks long-range dispersion, and any of them may prefer another site or path than the first's. Spin is assumed to be absent. Energies have no zero-point or thermal term, unless they say so.", "cells": "The film is modelled by 6 periodic cells, with no surface, which were chosen from 32 for a low energy, a wide gap and few dangling bonds. First learned NEP potentials quenched them from the melt at a median of about 4 K/ps and a chosen density, with springs against gas molecules, and the learned PET-MAD-S 1.6 annealed those. r²SCAN, in an earlier build of our DFT code, then aged each by keeping whichever of over 100 local disturbances lowered it, and r²SCAN+rVV10 relaxed it to zero stress. This case tried 5 of them, with their atoms relaxed again in VASP.", "check_against_measurements": "This case has no verdict of its own. r²SCAN+rVV10's medians, with zero-point energy, were compared with measurements by marks that were set beforehand. Plain, melt-quenched amorphous SiO₂ passes, against silica glass. For He, Ne, H₂, O₂, Ar and N₂ the barriers to diffusion are off by 0.11 eV (14%) on average, and the permeabilities, at 200 to 1,000 °C, by a factor of 5. With Kr too, the permeabilities' activation energies are off by 0.16 eV (19%). Ar's barriers are too high, and O₂'s and N₂'s too low. SiO₂ of ordinary density that was built by bond switching is too open: its permeabilities are about 30 times too high, and their activation energies just miss their mark of 25%. A looser set of four barriers to diffusion, whose real films may differ from these cells, is off by 44%, and misses its mark of 35%. He's in amorphous ZrSiO₄ is within 1%, and water's is too low by under 10% in SiO₂ and by about a quarter in porous SiCOH, but H₂'s in hydrogenated carbon is six times too high. Against membranes that probably have pores or defects, with no mark, the activation energies of He and H₂ in SiC:H are six to eight times too high, and in the most methylated SiCOH, He's is about 20% too high and CO₂'s a third of the measured one. So a deposited film may pass a gas far more easily than these cells do.", "known_errors": "These are of the barrier to permeation in r²SCAN+rVV10, with percentages of the values' mean size. A case's cells scatter by 0.42 eV (37%) on average, as a standard deviation, so a median of five is itself rough. In cells of 22 films, nearly all of light elements, eight k-points or single points in a second code (our DFT code) each moved it by under 0.01 eV (under 1%) on average. Relaxing at the final settings moved it by 0.02 eV (1%), mostly through one cell that fell by a fifth. In the learned potential, eight copies of the cell with one molecule lowered it by 0.04 eV (3%) on average, and by up to 0.12 eV, in the 20 that converged. A harder search from another seed gave the same value, to 0.03 eV, in 24 of 28 cells, a lower one in two, a higher one in one, and no path in one. ", "film_alone": {"atoms_in_a_cell": {"N": 20, "O": 50, "Si": 40}, "density_g_per_cm3": 2.5, "median_gap_at_Γ_eV": {"r²SCAN+rVV10": 4.25, "rev-vdW-DF2": 3.69, "PBE0-D3(BJ)": 6.07, "r²SCAN": 4.33}}, "definitions": "A cell's path is the lowest that was found on which the gas can go on without end, in any one direction, through the periodic film. A window is a narrow place between two voids, and a top is a maximum of the energy along a path. The barrier to permeation is the highest top's energy minus the free gas's, and is negative where the whole path lies below that. The barrier to diffusion is that top's energy minus the cell's lowest site's, for a gas that has come to equilibrium among the sites. The gas has to stay whole, with no new covalent bond, though it may bind to a metal's ion, and H₂O, NH₃, HF and H₂ to any cation. Nothing here includes pinholes, cracks, grain boundaries, pores wider than a cell or transport after a reaction, any of which can carry far more in a real film. The potential searched the windows, dropping any hop in which the gas reacts, and it alone shows that a path joins up. DFT converged those of its tops that could be the highest, and their rivals, and then relaxed to both sides of the highest. A ring is a loop of the film's bonds at that top. The gas is followed in straight lines from the top to the minima on both sides, and may cross the smallest ring well before or after the top, which counts only if that ring is still whole. A larger ring is also named if one was found around the gas at the top. A top's lowest vibration is taken for the one along the path, and is left out. The gas's vibrations are harmonic, with the film held. One whose force constant is negative or under 0.05 eV/Å² is listed as soft, and is raised to that wherever it's used. The film's strain energy is that of its atoms as they stand, with the gas taken away, minus the relaxed film's. Two of the film's atoms count as bonded up to 0.33 Å beyond their covalent radii's sum, but not a metal to a metal, Si or Ge, nor two cations that only share an edge. A bond is listed as broken or made only if their distance also changes by more than 0.5 Å.", "cells_with_a_value": 5, "doubts": ["Some of these results are doubtful; see the notes after them."], "median_barrier_to_permeation_eV": {"r²SCAN+rVV10": 1.54, "rev-vdW-DF2": 1.6, "PBE0-D3(BJ)": 1.64, "r²SCAN": 1.84}, "methods_with_dispersion_agree_on_that": {"on_the_sign": true, "spread_eV": 0.1, "as_a_percent_of_r²SCAN+rVV10's": 6}, "median_barrier_to_diffusion_eV": {"r²SCAN+rVV10": 1.83, "rev-vdW-DF2": 1.85, "PBE0-D3(BJ)": 1.94, "r²SCAN": 1.89}, "r²SCAN+rVV10's_medians_with_the_gas's_zero-point_energy_eV": {"permeation": 1.6, "diffusion": 1.87}, "rough_permeability": {"about": "By transition-state theory at each cell's highest top alone: (kT/h) × (q_top/q_gas) × exp(−E/kT) × L²/(3V) ÷ RT. E is the barrier to permeation with no zero-point energy, L the path's repeat and V the cell's volume. q_top is the partition function of the gas's vibrations there, less the lowest, and q_gas the free ideal gas's in a unit volume, both from the bottoms of their wells. Every method takes r²SCAN+rVV10's vibrations. For a dilute gas, the flux through a film is this times the difference in pressure, divided by the thickness. It leaves out other paths and tops, tunnelling, the film's own motion and any change in the film on heating. It's therefore uncertain by a power of ten at best, and by many where the barrier is high, the film is cold or the cells differ.", "median_log10_of_mol_per_m_s_Pa": {"25 °C": {"r²SCAN+rVV10": -42.4, "rev-vdW-DF2": -43.5, "PBE0-D3(BJ)": -44.1, "r²SCAN": -47.7}, "200 °C": {"r²SCAN+rVV10": -32.5, "rev-vdW-DF2": -33.2, "PBE0-D3(BJ)": -33.6, "r²SCAN": -35.8}, "400 °C": {"r²SCAN+rVV10": -27.4, "rev-vdW-DF2": -27.9, "PBE0-D3(BJ)": -28.1, "r²SCAN": -29.7}, "900 °C": {"r²SCAN+rVV10": -22.1, "rev-vdW-DF2": -22.4, "PBE0-D3(BJ)": -22.6, "r²SCAN": -23.5}}, "r²SCAN+rVV10's_in_each_cell": {"25 °C": [-42.4, -50.7, -37.6, -57.7, -32.9], "200 °C": [-32.5, -37.8, -29.5, -42.2, -26.5], "400 °C": [-27.4, -31.3, -25.3, -34.4, -23.2], "900 °C": [-22.1, -24.5, -21.0, -26.3, -19.7]}}, "by_cell": {"cell 1": {"search": "The potential tried 71 windows and relaxed 17 hops among 35 sites, in 17,042 force calls. The path repeats after 19.6 Å. DFT was run at 1 of its 7 tops, and at 1 of rival paths.", "highest_top": {"energy_above_the_free_gas_eV": {"r²SCAN+rVV10": 1.54, "rev-vdW-DF2": 1.6, "PBE0-D3(BJ)": 1.64, "r²SCAN": 1.84}, "r²SCAN+rVV10": {"it_is": "a converged saddle", "zero-point_energy_above_the_free_gas's_eV": 0.07, "gas's_wavenumbers_per_cm": [210, 260, 320, 390, 2090], "gas's_bonds_Å": [1.146], "nearest_contacts_Å": "C···O 2.39, C···O 2.47, C···O 2.57, O···O 2.60, C···O 2.62, O···Si 2.81", "gas's_Bader_charge": -0.06, "from_its_centre_to_the_untouched_film's_nearest_atom_Å": 1.98, "film's_largest_move_Å": "O 0.50", "film's_strain_energy_eV": 0.58, "film's_bonds_changed": "none", "gas's_atoms_from_its_centre_Å": "O -0.10 -0.44 -0.20; C 0.13 0.58 0.27", "film's_atoms_within_4_Å_of_that_centre": "O 0.97 0.95 -2.03; O 1.71 -0.48 1.71; O -0.98 -0.57 2.28; O -2.68 -0.37 0.08; Si -0.56 1.33 -2.37; Si 0.50 -1.27 2.42; O -1.29 2.22 -1.21; O 2.88 -0.41 -0.59; Si -2.36 -1.06 1.52; N -1.64 -0.02 -2.57; Si 2.55 0.83 -1.63; O 0.46 -2.72 1.72; Si 3.17 -0.43 1.01; Si -3.00 -0.14 -1.51; N -2.16 -2.75 1.26; Si -0.70 -3.68 1.12; N 3.09 2.26 -0.86"}}, "barrier_to_diffusion_eV": {"r²SCAN+rVV10": 1.83, "rev-vdW-DF2": 1.85, "PBE0-D3(BJ)": 1.94, "r²SCAN": 1.89}, "the_step_across_that_top_in_r²SCAN+rVV10": {"gas's_move_Å": 7.4, "film's_largest_move_Å": 0.2, "smallest_ring_found_that_the_gas_passes_through": "Si₆NO₅", "top_above_the_minima_on_its_two_sides,_at_the_relaxations'_settings_eV": [1.6, 1.82]}}, "cell 2": {"search": "The potential tried 73 windows and relaxed 42 hops among 31 sites, in 29,989 force calls. The path repeats after 10.8 Å. DFT was run at 1 of its 4 tops, and at 5 of rival paths.", "highest_top": {"energy_above_the_free_gas_eV": {"r²SCAN+rVV10": 2.0, "rev-vdW-DF2": 2.06, "PBE0-D3(BJ)": 2.04, "r²SCAN": 2.31}, "r²SCAN+rVV10": {"it_is": "a converged saddle", "zero-point_energy_above_the_free_gas's_eV": 0.07, "gas's_wavenumbers_per_cm": [150, 260, 350, 430, 2060], "gas's_bonds_Å": [1.148], "nearest_contacts_Å": "C···O 2.42, O···O 2.44, C···O 2.45, C···N 2.46, O···O 2.51, C···Si 2.64", "gas's_Bader_charge": -0.11, "from_its_centre_to_the_untouched_film's_nearest_atom_Å": 2.12, "film's_largest_move_Å": "O 0.58", "film's_strain_energy_eV": 0.83, "film's_bonds_changed": "none", "gas's_atoms_from_its_centre_Å": "O -0.05 -0.25 0.42; C 0.07 0.33 -0.56", "film's_atoms_within_4_Å_of_that_centre": "O -2.46 0.40 0.19; O -0.59 2.42 0.44; O 2.50 0.44 -0.36; O 1.85 -1.77 0.53; N 0.42 -1.48 -2.19; Si 1.19 -2.35 -0.87; Si -2.00 1.93 -0.22; Si 2.60 -0.42 1.06; O -0.34 -0.34 3.12; O -1.81 1.94 -1.83; N 2.21 0.51 2.49; Si -3.22 -0.93 0.77; O 0.10 -3.45 -0.42; Si 0.75 0.87 3.34; N -2.35 -0.81 -2.61; Si -1.83 0.84 -3.02; Si -1.16 -2.03 -2.83; O 0.08 2.28 2.92; Si -0.19 3.31 1.73; O -2.80 -2.52 0.47; O -2.94 -0.85 2.35; Si 0.59 -0.69 -3.79; N -0.31 0.80 -3.83"}}, "barrier_to_diffusion_eV": {"r²SCAN+rVV10": 2.15, "rev-vdW-DF2": 2.11, "PBE0-D3(BJ)": 2.18, "r²SCAN": 2.19}, "the_step_across_that_top_in_r²SCAN+rVV10": {"gas's_move_Å": 7.1, "film's_largest_move_Å": 0.1, "smallest_ring_found_that_the_gas_passes_through": "Si₇N₃O₄", "top_above_the_minima_on_its_two_sides,_at_the_relaxations'_settings_eV": [2.14, 1.5]}}, "cell 3": {"search": "The potential tried 71 windows and relaxed 14 hops among 40 sites, in 14,677 force calls. The path repeats after 15.9 Å. DFT was run at 3 of its 10 tops, and at 0 of rival paths.", "highest_top": {"energy_above_the_free_gas_eV": {"r²SCAN+rVV10": 1.24, "rev-vdW-DF2": 1.39, "PBE0-D3(BJ)": 1.29, "r²SCAN": 1.55}, "r²SCAN+rVV10": {"it_is": "a converged saddle", "zero-point_energy_above_the_free_gas's_eV": 0.07, "gas's_wavenumbers_per_cm": [250, 260, 290, 300, 2140], "gas's_bonds_Å": [1.139], "nearest_contacts_Å": "O···O 2.47, C···O 2.52, C···N 2.53, O···N 2.73, O···N 2.81, C···Si 2.83", "gas's_Bader_charge": -0.07, "from_its_centre_to_the_untouched_film's_nearest_atom_Å": 2.05, "film's_largest_move_Å": "O 0.56", "film's_strain_energy_eV": 0.49, "film's_bonds_changed": "none", "gas's_atoms_from_its_centre_Å": "O -0.09 0.46 -0.14; C 0.12 -0.61 0.18", "film's_atoms_within_4_Å_of_that_centre": "O -1.66 -0.15 1.91; O 1.79 0.78 -1.71; N 2.25 -0.10 1.46; N -2.56 -0.75 -0.70; Si 1.37 -0.62 -2.36; N -0.28 -1.11 -2.63; N 0.12 1.88 2.19; Si -2.56 -1.09 0.99; Si -1.71 -1.74 -1.89; Si 1.33 0.82 2.71; O 2.18 -1.71 -1.49; O 1.76 2.64 0.15; Si -1.43 1.30 2.56; Si 0.61 3.15 1.19; Si 2.48 2.10 -1.17; O -2.02 -2.57 1.30; O -2.81 2.02 -0.62; Si 2.60 -1.67 2.02; Si -3.43 0.64 -1.23; O -1.65 -3.19 -1.17; N 0.64 -0.23 3.74; N -0.78 3.74 0.34; O -2.48 2.35 1.92; Si -2.40 3.11 0.51"}}, "barrier_to_diffusion_eV": {"r²SCAN+rVV10": 1.58, "rev-vdW-DF2": 1.69, "PBE0-D3(BJ)": 1.62, "r²SCAN": 1.62}, "the_step_across_that_top_in_r²SCAN+rVV10": {"gas's_move_Å": 4.1, "film's_largest_move_Å": 0.6, "smallest_ring_found_that_the_gas_passes_through": "Si₆N₃O₃", "top_above_the_minima_on_its_two_sides,_at_the_relaxations'_settings_eV": [1.18, 0.11]}}, "cell 4": {"search": "The potential tried 73 windows and relaxed 35 hops among 30 sites, in 28,295 force calls. The path repeats after 11.4 Å. DFT was run at 1 of its 7 tops, and at 3 of rival paths. It found a dip beside the highest, and so searched on beyond that.", "highest_top": {"energy_above_the_free_gas_eV": {"r²SCAN+rVV10": 2.41, "rev-vdW-DF2": 2.57, "PBE0-D3(BJ)": 2.42, "r²SCAN": 2.72}, "r²SCAN+rVV10": {"zero-point_energy_above_the_free_gas's_eV": 0.07, "gas's_wavenumbers_per_cm": [160, 240, 370, 450, 2070], "gas's_bonds_Å": [1.148], "nearest_contacts_Å": "C···N 2.20, O···N 2.43, C···O 2.45, O···O 2.52, O···Si 2.64, O···O 2.66", "gas's_Bader_charge": -0.13, "from_its_centre_to_the_untouched_film's_nearest_atom_Å": 2.0, "film's_largest_move_Å": "O 0.48", "film's_strain_energy_eV": 0.79, "film's_bonds_changed": "none", "gas's_atoms_from_its_centre_Å": "O 0.35 -0.06 -0.34; C -0.47 0.07 0.45", "film's_atoms_within_4_Å_of_that_centre": "N -1.98 -0.42 -1.08; O 1.01 1.32 1.96; O -0.53 -2.57 -0.09; N 2.70 -0.05 0.26; O -0.20 1.40 -2.32; Si 2.16 1.47 0.84; O 1.21 -1.37 2.05; O 1.60 2.30 -0.40; Si -1.35 0.32 -2.51; Si -1.95 -2.08 -0.61; Si 0.76 -0.02 2.84; Si 2.43 -1.60 1.01; Si 0.60 2.60 -1.63; O -0.77 -0.11 3.30; N 2.08 -2.72 -0.23; O -3.10 0.19 1.77; Si 0.64 -3.51 -0.63; O -2.87 -2.31 0.69; O -0.77 -0.72 -3.60; Si -3.48 0.39 -1.34; N -0.48 3.72 -1.04"}}, "barrier_to_diffusion_eV": {"r²SCAN+rVV10": 2.6, "rev-vdW-DF2": 2.64, "PBE0-D3(BJ)": 2.58, "r²SCAN": 2.61}, "the_step_across_that_top_in_r²SCAN+rVV10": {"gas's_move_Å": 3.2, "film's_largest_move_Å": 0.3, "smallest_ring_found_that_the_gas_passes_through": "Si₇NO₆", "top_above_the_minima_on_its_two_sides,_at_the_relaxations'_settings_eV": [0.01, 1.96]}}, "cell 5": {"search": "The potential tried 72 windows and relaxed 30 hops among 30 sites, in 22,467 force calls. The path repeats after 11.4 Å. DFT was run at 3 of its 9 tops, and at 2 of rival paths.", "highest_top": {"energy_above_the_free_gas_eV": {"r²SCAN+rVV10": 0.98, "rev-vdW-DF2": 1.06, "PBE0-D3(BJ)": 0.98, "r²SCAN": 1.27}, "r²SCAN+rVV10": {"it_is": "a converged saddle", "zero-point_energy_above_the_free_gas's_eV": 0.05, "gas's_wavenumbers_per_cm": [130, 180, 290, 310, 2150], "gas's_bonds_Å": [1.139], "nearest_contacts_Å": "C···O 2.34, O···O 2.56, O···N 2.63, C···O 2.67, O···O 3.06, O···O 3.07", "gas's_Bader_charge": -0.04, "from_its_centre_to_the_untouched_film's_nearest_atom_Å": 1.92, "film's_largest_move_Å": "O 0.59", "film's_strain_energy_eV": 0.47, "film's_bonds_changed": "none", "gas's_atoms_from_its_centre_Å": "O 0.35 0.32 -0.13; C -0.46 -0.42 0.17", "film's_atoms_within_4_Å_of_that_centre": "O -1.24 -0.04 -2.00; N 0.35 1.22 2.34; O 2.60 -0.82 -0.53; O 0.90 -1.40 2.25; O 1.24 -1.04 -2.72; Si -0.34 -1.01 -2.99; Si 1.44 0.00 2.86; Si -1.18 0.76 2.96; Si 0.79 2.81 1.86; O 1.93 2.82 0.66; N -1.49 -0.96 3.02; Si -1.34 1.24 -3.02; O -2.28 2.74 -0.15; N 0.16 -3.59 -0.31; Si 3.57 -0.16 0.56; Si 2.72 -1.13 -2.13; N 2.97 0.24 2.16; Si -0.32 -2.23 2.92; O -0.83 -2.54 -2.79; N -2.57 1.62 2.39; O -0.67 3.49 1.62; O -0.38 2.57 -3.02"}}, "barrier_to_diffusion_eV": {"r²SCAN+rVV10": 1.14, "rev-vdW-DF2": 1.12, "PBE0-D3(BJ)": 1.12, "r²SCAN": 1.14}, "the_step_across_that_top_in_r²SCAN+rVV10": {"gas's_move_Å": 3.2, "film's_largest_move_Å": 0.8, "smallest_ring_found_that_the_gas_passes_through": "Si₈N₃O₅", "top_above_the_minima_on_its_two_sides,_at_the_relaxations'_settings_eV": [1.01, 0.12]}}}, "notes_on_the_results": {"doubts": ["The gas broke up or bonded to the film in 91 of the learned potential's 1080 relaxations to a site. Those runs are left out. Many starts force it into tight places, so that share isn't a likelihood. Such a reaction could hold it more tightly, or carry it through in another form. A path also has to go round any hop in which it reacts, which can make the barrier far higher.", "In cell 1, 1 of r²SCAN+rVV10's relaxations to a site didn't converge, so a lower site may have been missed."]}, "run_times": ["r²SCAN+rVV10 relaxation and vibrations of the free gas, in VASP (2 atoms): 667 s on 16 vCPUs (AMD EPYC).", "single points in r²SCAN+rVV10, then rev-vdW-DF2, then r²SCAN, then PBE0-D3(BJ), in VASP, 16 runs (2 to 112 atoms): 187 to 1,638 s each on 16 vCPUs (AMD EPYC, Intel Xeon).", "r²SCAN+rVV10 relaxation of the film alone, in VASP, 10 runs (110 atoms): 214 to 635 s each on 16 vCPUs (AMD EPYC, Intel Xeon).", "the search for sites and paths with the learned potential PET-MAD-S 1.6, 5 runs (112 atoms): 2,975 to 6,508 s each on 16 vCPUs (AMD EPYC).", "r²SCAN+rVV10 relaxation of the gas at a site, in VASP, 17 runs (112 atoms): 167 to 3,276 s each on 16 vCPUs (AMD EPYC, Intel Xeon).", "r²SCAN+rVV10 search for the saddle at a top, in VASP, 22 runs (112 atoms): 364 to 1,894 s each on 16 vCPUs (AMD EPYC, Intel Xeon).", "r²SCAN+rVV10 relaxations from both sides of the highest top, in VASP, 8 runs (112 atoms): 1,269 to 1,921 s each on 16 vCPUs (AMD EPYC, Intel Xeon).", "single points in r²SCAN+rVV10, in VASP, 10 runs (110 atoms): 202 to 435 s each on 16 vCPUs (AMD EPYC, Intel Xeon).", "r²SCAN+rVV10 vibrations of the gas in the held film, in VASP, 10 runs (112 atoms): 573 to 1,464 s each on 16 vCPUs (AMD EPYC, Intel Xeon)."]}